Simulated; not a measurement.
{"formula": "Mn3B4", "space_group": "Immm", "property": "surface energy and work function", "of": {"face": "(1 1 2)", "termination": "B, with MnB at 0.18 Å beneath it as cut"}, "method": {"name": "r²SCAN on a slab", "program": "dft", "known_error": "In our r²SCAN tests on four faces of Fe and Ni, work functions were 0.25 to 1.0 eV too low, and Fe's mean surface energy matched measurement; other magnets' are untested."}, "notes": ["The slab was started in the crystal's magnetic order, and no other was tried at the face.", "The surface stress is rough: in our test on one face of a metal, it went from 0.8 to 1.9 N/m with the mesh and the thickness.", "The moments are sizes, for each element's outermost atoms, however deep those lie. Each is within a sphere whose radius is about 0.4 of its atom's shortest bond, so a change in that bond at the face changes the value by that alone.", "The cut breaks 42.2 Mn–B (2.16 to 2.36 Å), 35.1 Mn–Mn (2.65 to 3.00 Å) and 7.0 B–B (1.76 Å) bonds per nm², for the two new faces together.", "The slab is bare and stoichiometric. A learned potential (PET-OMat) chose its cut and starting positions, from which r²SCAN relaxed it. A reconstruction may have been missed, and no other thickness was tried.", "The remaining notes are on the crystal's structure and ground state.", "r²SCAN can give a metal moments that are too large, or that the real one lacks, and can choose the wrong order."], "structure": {"cell": {"a": 2.943, "b": 3.002, "c": 12.874}, "sites": [["Mn", "2a", 0, 0, 0], ["Mn", "4j", 0.5, 0, 0.1873], ["B", "4i", 0, 0, 0.4334], ["B", "4j", 0.5, 0, 0.3585]], "relaxed_in": "r²SCAN", "starting_structure": "a measured one from the Crystallography Open Database", "slab": {"atoms": 42, "thickness_A": 12.0, "surface_cell": {"a": 4.2, "b": 6.77, "gamma": 90.4}}}, "values": {"surface_energy_J_per_m2": 2.21, "work_function_eV": 4.81, "tensile_surface_stress_averaged_over_directions_N_per_m": 4.4, "outer_atoms_move_out_from_slab_middle_A": {"B": -0.07}, "moment_within_spheres_of_topmost_atoms_μB": {"Mn": 2.82}, "their_moment_within_spheres_in_the_crystal_μB": {"Mn": 2.34}}, "ground_state": {"method": "r²SCAN", "program": "dft", "energy_above_hull_meV_per_atom": 20, "magnetic_order": "ferromagnetic"}, "run_times": {"this_property": ["The learned potential PET-OMat, first guess at the structure, which DFT may not use (7 atoms): 9 s on 4 vCPUs (Intel Xeon).", "The learned potential PET-OMat, screening and relaxations of candidate slabs, 3 runs (at most 96 atoms): from 16 s (1 face) to 3.1 min (14 faces) on 16 vCPUs, summing to 4.0 min.", "r²SCAN relaxation in a fixed cell, 4 runs (spin-polarised, cell with vacuum): from 48 s (14 atoms, 156 k-points, 5 steps) to 12 min (56 atoms, 39 k-points, 7 steps) on 16 vCPUs (AMD EPYC), summing to 28 min.", "r²SCAN single point, 8 runs (spin-polarised): from 23 s (14 atoms, 342 k-points, cell with vacuum) to 7.2 min (28 atoms, 152 k-points, cell with vacuum) on 16 vCPUs, summing to 20 min.", "Together these used 14 vCPU-hours.", "These runs were for 4 cuts of its faces together."]}}